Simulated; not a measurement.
{"formula": "Mg2Au3Al", "space_group": "Cmmm", "property": "relaxed structure and formation energy", "method": {"name": "r²SCAN", "program": "our DFT code", "known_error": "On alloys and other crystals with few anions or none in our tests, it missed measured formation enthalpies by 0.05 eV per atom and volumes by 1.5% on average. Its competing phases and elements may have used any of our builds. Put on one zero, their energies agreed within 0.13 meV per atom in nine of ten, but about one magnetic run in fifty ended in another state."}, "notes": ["A learned potential took the relaxation's first steps, and DFT finished it. No distortion of lower symmetry was looked for, except any that an order of spins or orbitals brings, so the crystal may be unstable against one.", "The values with spin–orbit coupling rest on a further run, with no atom moved. All the others leave it out. In our tests on six compounds, our DFT code and VASP differed by 0.01 eV per atom on average in the coupling's effect on the formation energy.", "The hull is built from a list of measured and predicted phases of these elements, in the same method. Most of those were relaxed by a learned potential and then loosely by DFT, which in a few left the potential's cell as it was.", "In our tests the cohesive energies of 22 transition metals missed by 0.4 eV per atom on average, and a compound carries its elements' errors in proportion.", "The states at the Fermi level are averaged over about 0.1 eV.", "A label such as Au1 counts that element's sites, in the structure's order.", "The formation energy is relative to hcp Mg, fcc Au and fcc Al.", "Our list of phases has no other structure of this formula, so none was compared."], "values": {"formation_energy_eV_per_atom": -0.532, "energy_above_hull_meV_per_atom": 26, "cohesive_energy_eV_per_atom": 3.41, "band_gap_eV": 0.0, "states_at_fermi_level_per_eV_per_atom": 0.26, "unenhanced_sommerfeld_coefficient_mJ_per_K2_per_mol_of_atoms": 0.61, "density_g_per_cm3": 10.85, "volume_Å3_per_atom": 17.0, "magnetic_order": "none", "formation_energy_with_spin_orbit_eV_per_atom": -0.548, "band_gap_with_spin_orbit_eV": 0.0, "states_at_fermi_level_with_spin_orbit_per_eV_per_atom": 0.26, "dimensions_of_bonding": 3, "is_polar": false, "nearest_neighbours_Å": {"Au–Al": 2.67, "Mg–Au": 2.81}, "neighbours": {"Mg": "8 Au (4 at 2.81, 2 at 2.88 and 2 at 2.90 Å) and 4 Mg (2 at 3.13 and 2 at 3.23 Å)", "Au1": "4 Al at 2.79 Å, 4 Mg at 2.88 Å and 6 Au (4 at 3.12 and 2 at 3.23 Å)", "Au2": "2 Al at 2.67 Å, 6 Mg (4 at 2.81 and 2 at 2.90 Å) and 4 Au (2 at 3.12 and 2 at 3.23 Å)", "Al": "8 Au (4 at 2.67 and 4 at 2.79 Å) [cube]"}, "shortest_distances_of_other_pairs_Å": {"Al–Al": 3.23, "Mg–Al": 3.3}, "lowest_mixture_of_other_formulas": [{"formula": "MgAu2Al", "space_group": "P6_3/mmc", "share_of_atoms": 0.667, "formation_energy_eV_per_atom": -0.532, "structure_is_by_analogy": true}, {"formula": "MgAu", "space_group": "Pm-3m", "share_of_atoms": 0.333, "formation_energy_eV_per_atom": -0.61, "structure_is_from": "the Materials Project"}], "energy_above_that_mixture_meV_per_atom": 26}, "structure": {"cell": {"a": 4.556, "b": 13.851, "c": 3.234}, "sites": [["Mg", "4i", 0, 0.3277, 0], ["Au", "2c", 0.5, 0, 0.5], ["Au", "4j", 0, 0.1536, 0.5], ["Al", "2a", 0, 0, 0]], "relaxed_in": "r²SCAN", "before_relaxation": {"source": "a calculated one from the Alexandria database", "space_group": "Cmmm", "cell": {"a": 4.651, "b": 14.083, "c": 3.201}, "sites": [["Mg", "4i", 0, 0.3273, 0], ["Au", "2c", 0.5, 0, 0.5], ["Au", "4j", 0, 0.1543, 0.5], ["Al", "2a", 0, 0, 0]]}}, "notes_on_the_results": {"notes": ["The relaxed crystal is itself among the listed phases, one from Alexandria.", "No lower state came from starting with parallel spins."]}, "run_times": {"relaxation_and_ground_state": ["The learned potential PET-MAD, first guess at the structure, which DFT may not use (6 atoms): 9 s on 4 vCPUs (AMD EPYC).", "Our DFT code, r²SCAN single point, 5 runs (6 atoms): from 4 s (105 k-points, spin-polarised) to 14 s (864 k-points) on 4 vCPUs, summing to 39 s.", "Our DFT code, r²SCAN relaxation, 2 runs (6 atoms, 6 steps): 25 s (384 k-points) and 32 s (864 k-points) on 4 vCPUs.", "Our DFT code, r²SCAN single point with band energies (6 atoms, 432 k-points, bands at 358 k-points): 8 s on 4 vCPUs (AMD EPYC 9R45).", "Our DFT code, r²SCAN single point with density of states (6 atoms, 243 k-points, 1,944-point k-mesh for the density of states): 6 s on 4 vCPUs (Intel Xeon 6975P-C).", "Our DFT code, r²SCAN+SOC single point with density of states (6 atoms, 243 k-points, 1,944-point k-mesh for the density of states): 61 s on 4 vCPUs (Intel Xeon Platinum 8259CL).", "Together these used 12 vCPU-minutes."]}}